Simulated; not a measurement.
{"formula": "Co2GaAl", "space_group": "P4/mmm", "property": "magnetocrystalline anisotropy and orbital moments", "method": {"name": "r²SCAN with spin–orbit coupling, in the projected form, by second variation, summed by tetrahedra", "program": "dft", "known_error": "On 20 ferromagnetic metals in our tests, given their measured structures and orders, it had the measured easy direction for 16 and the anisotropy constant within a factor of two for 10, but another order can reverse its sign. r²SCAN has no unique form for spins that can tilt. On 60 random magnets with small cells, in the DFT code but with smearing, older PAW data and coarser k-meshes, the spin–orbit part in its multicollinear form, which we trust less, differed from the projected form's by a median of 21%, and had the other sign for 6. In the projected form, second variation came within 10% of self-consistent runs for 56 of the 58 of those that had both."}, "notes": ["The anisotropy is for 0 K, and includes the dipolar energy. We haven't tested the orbital moments against measurements.", "The remaining notes are on the crystal's structure and ground state.", "r²SCAN can give a metal moments that are too large, or that the real one lacks, and can choose the wrong order."], "caution": "Some of these results are doubtful; see the notes after them.", "values": {"anisotropy_constant_MJ_per_m3": -0.049, "anisotropy_energy_meV_per_magnetic_atom": -0.007, "easy_plane_at_right_angles_to": "c", "direction_is_clear_of_the_k_point_error": false, "orbital_moments_μB": {"spins along c": {"Co": 0.02}, "spins along a": {"Co": 0.025}}}, "structure": {"cell": {"a": 2.868, "c": 5.591}, "sites": [["Co", "2g", 0, 0, 0.2491], ["Ga", "1c", 0.5, 0.5, 0], ["Al", "1d", 0.5, 0.5, 0.5]], "relaxed_in": "r²SCAN", "starting_structure": "a calculated one from the Materials Project"}, "ground_state": {"method": "r²SCAN", "program": "dft", "energy_above_hull_meV_per_atom": 0, "magnetic_order": "antiferromagnetic"}, "notes_on_the_results": {"notes": ["In the calculated order, spins are opposed in all of the Co–Co pairs at 2.79 Å and in all at 2.81 Å. The real crystal's pattern can be another.", "Spin–orbit coupling is added to the collinear state by second variation. In r²SCAN the spin moments within atomic spheres are Co ±0.66 μB.", "The spins come out lying in the plane at right angles to c. Along c they cost 0.0070 meV per magnetic atom more, so K = −0.049 MJ/m³, to within about 0.043 from the k-points and how they are summed. K is too near its error, so which direction is easier isn't settled.", "In meV per magnetic atom, the energy along a less that along c is made of −0.0020 from spin–orbit coupling in second variation with smearing, −0.0004 from removing the smearing and −0.0046 from the dipolar fields between the atoms (without a sample's shape). Half the change in each element's spin–orbit energy is Co −0.0080, Ga +0.0050, Al +0.0004. That splits what two elements cause together equally between them, and would add up to the first part if second order were exact.", "Orbital moments are means over a site's atoms, projected on orthogonalised (Löwdin) atomic orbitals, in second variation, and positive where parallel to the atom's spin.", "The elements' parts nearly cancel, so second variation may be far off a self-consistent result.", "The dipolar part is summed over the spin density of the run without spin–orbit coupling. It leaves out each atom's field on itself, taking an atom to be all the points that lie nearest to it. With touching spheres as the atoms, it would be −0.0041 meV per magnetic atom, in place of −0.0046.", "In its projected form, r²SCAN sees the spin density only along the direction that is being tested, so a tilt of the spins away from that direction has no exchange field.", "The finest k-mesh has 9,464 points. The directions' energies are summed on it by tetrahedra, which have no smearing but converge more slowly with the k-mesh. The density, the spin and orbital moments and the elements' shares have a Gaussian smearing of 0.1 eV. The PAW data and the cutoff, of 561 eV, are the defaults of the DFT code."]}, "run_times": {"this_property": ["r²SCAN single point (4 atoms, 1,183 k-points, spin-polarised): 17 s on 4 vCPUs (Intel Xeon).", "NumPy and SciPy, dipolar sum over the spin density: 1 s on 4 vCPUs (Intel Xeon).", "r²SCAN single point with force-theorem magnetic anisotropy, continued from the converged state (4 atoms, 1,183 k-points, 9,464-point k-mesh for the non-self-consistent bands, spin-polarised): 2.0 min on 4 vCPUs (Intel Xeon).", "Together these used 9.1 vCPU-minutes."]}}